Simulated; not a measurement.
{"property": "capture of carriers at a defect's level", "host": "4H-SiC", "formula": "SiC", "space_group": "P6_3mc", "defect": "N on a site of C next to O on a site of C", "symbol": "N_C–O_C", "level": "(+2/+1)", "lies_on": "the hexagonal site of C and the hexagonal site of C", "series": ["Capture at the levels of N_C–O_C in 4H-SiC", "Capture at the (+2/+1) level of N_C in 4H-SiC, alone and with a neighbouring defect", "Capture at the (+2/+1) level of O_C in 4H-SiC, alone and with a neighbouring defect"], "method": "Every value is calculated by DFT, and not measured, in our plane-wave PAW DFT code. Each is under its method's name: the screened hybrid HSE06; DD-r²SCAN, which is r²SCAN with a share of 1/ε∞ = 0.151 of unscreened exact exchange; the middle-range hybrid HISS; or plain r²SCAN, whose gap is too narrow. The cell has 160 sites, on r²SCAN's lattice, with a shifted 2×2×2 k-mesh and smooth cutoffs centred on 510 eV (HSE06 and HISS) and 540 eV (DD-r²SCAN and r²SCAN). Each charge's start came from a search of many sites, shapes and spins in r²SCAN and HSE06, on an earlier build. HSE06 relaxed those starts. To find two states that a downhill path joins, one charge's structure is then given the other charge and relaxed. Each method relaxed both states at those spins, and followed each along the line through the minima, with closed shells kept unpolarised. Lower electronic states were searched for at both minima's structures, and not at the other points. The points take a looser SCF tolerance than the default, which moved a test's energy by under 0.2 meV. Where the carrier leaves its orbital on the defect, the difference of the two curves is extended as a straight line. Levels have Kumagai and Oba's correction (Phys. Rev. B 89, 195205), and count from that method's own band edges. The ions beyond the cell are added, as a second vibration that a point charge displaces, to the relaxation energies, Huang–Rhys factors, light, barriers and cross-sections. Cross-sections follow Alkauskas, Yan and Van de Walle (Phys. Rev. B 90, 075202), on each method's anharmonic curves. All take HSE06's electron–phonon coupling with the bands within 26 meV of the edge, uncorrected for the cell's charge, and a point charge's Sommerfeld factor at HSE06's harmonic mean mass. That analysis is by our own code. There is no spin–orbit coupling, dispersion term, vibrational entropy or narrowing of the gap by vibrations.", "lab_check": {"result": "This kind missed most of the marks that were set before it was compared with measurements. Only its levels passed. The figures are HSE06's, mostly for Si, Ge and GaN, and no gate oxide or silicon nitride was checked.", "levels": "Passed in HSE06 and DD-r²SCAN, and missed in the other two. 55 of 57 were found, and missed by 0.13 eV on average (10% of the gap), and by up to 0.67. DD-r²SCAN's missed by 0.13, HISS's by 0.18 and r²SCAN's by 0.28. Differences within a host missed by 0.14 eV, which is 90% of their mean size, though those over 0.2 eV had the right sign in 93% of pairs. The only three in oxides (Ga₂O₃ and ZnO) were all about 0.4 eV too shallow (34 to 71% of their depth). HSE06's gaps of GaN and AlN are 8% too narrow, and the other hybrids' 5 to 16% too wide. Oxides' gaps may be further off.", "relaxation_energies": "Missed. 20 were too large by 0.17 eV on average (53% of the measured mean), as an offset and not a factor, and the other hybrids' were larger still. In GaN about 0.07 eV of that comes from how the measured ones are defined. Changes within a host were good to 28%, and those over 0.1 eV had the right sign in 96% of pairs. Ten phonon energies were 37% too low, largely as they leave out the ions beyond the cell.", "light": "Missed. All 16 energies were too low, by 0.45 eV on average (17%; DD-r²SCAN's missed by 12% and HISS's by 11%) and by up to 1.3 in ZnO, though changes over 0.2 eV within a host all had the right sign. Ten widths in GaN were within 11% on average, but their order was unreliable.", "cross_sections": "Missed badly. 30 of 44 got a value. The 16 that release under three times their relaxation energy were off by a median factor of 10, and by up to 10⁵. The other 14 were off by a median factor of about 6,000, and by up to 10¹⁰ or more, nearly all too low, as were all 7 at attractive centres.", "barriers": "Missed. The cross-sections' own had a value for only 11, which missed by 0.02 eV on average, or as much as their size. Of the 16 classical barriers on the curves, 8 were under 0.1 eV, and the rest were 0.12 to 2.3 eV. So a high barrier or a small cross-section here doesn't show that the real capture is slow."}, "known_error": "A random sample, of 69 levels of 25 defects, was repeated in HSE06 in a cell about twice as large, at one k-point. In gaps over 2 eV the levels moved by 0.3% of the gap on average, the relaxation energies by 1.5% of their mean and the barriers by 5% of theirs. In narrower gaps those were 1.3%, 7% and 27%, the last mostly in a few cases. Cross-sections typically moved under twofold, but at worst by over 10⁵ (in Ge). By the later, fuller set of those repeats, about one in nine distances between the minima, and one in seven Huang–Rhys factors, moved by 10% or more. Searching 26 crossings in all coordinates changed their barriers by about 20% of their mean, and lowered 5 by over 0.1 eV. In a small cell, VASP's HSE06 repeated 172 sums of the two relaxation energies to 0.3% of their mean in the wider gaps, and to 0.5% in the narrower. In one more it ended in another electronic state, and was 55% higher. A barrier that rests on an extended curve is rough. Searching 61 defects again, with three times the random moves, found a lower state at 7 of their 183 stable charges (4%).", "definitions": "Q is the mass-weighted distance along the straight line from the higher charge's minimum (x = 0) to the lower's (x = 1). A charge's relaxation energy is its energy at the other's structure above its own minimum. Its phonon energy is from the cell's curvature along Q about that minimum, and its Huang–Rhys factor counts the phonons in its relaxation. A barrier on the curves is the least classical energy at which the two states meet, with the carrier at its band's edge. Tunnelling or a crossing off the line can make a real activation energy far lower, and a repulsive centre's field adds to it. Marcus's is (released − λ)²/4λ, for the mean relaxation energy λ, where the two are within twofold. A capture is inverted if it releases more than the final charge's relaxation energy. Light's energies are vertical ones, between the level and that band's edge. They're given where they lie in the gap and both charges keep the carrier on the defect, and don't show that it glows. A width is at half height, for a Gaussian. It takes one vibration along the line for all those in the cell, and so is narrower than they would give wherever soft and stiff ones both take part. A cross-section is for direct capture by many phonons alone, into one final structure, and is the coefficient over √(3kT/m), with the density-of-states mass. It leaves out capture through excited or hydrogen-like states, other vibrations, Auger capture and light, so a real one can be far larger. The carrier is taken to be in its band, though many oxides trap holes by themselves. A host's atom between the sites, with an empty site beside it, has sometimes just swung aside by about 1 Å, with its bonds whole. A small v is a vacancy.", "notes_with_values_in_HSE06_unless_they_name_another_method": ["Some of these results are doubtful; see the notes after them."], "band_gap_eV": {"HSE06": 3.14, "DD-r²SCAN": 3.5, "HISS": 3.68, "r²SCAN": 2.61}, "level_above_valence_band_eV": {"HSE06": 1.78, "DD-r²SCAN": 2.0, "HISS": 2.2, "r²SCAN": 1.45}, "distance_between_the_minima_u½Å": {"HSE06": 2.35, "DD-r²SCAN": 2.42, "HISS": 2.34, "r²SCAN": 2.45}, "longest_move_of_an_atom_Å": {"HSE06": 0.26, "DD-r²SCAN": 0.26, "HISS": 0.26, "r²SCAN": 0.26}, "part_of_each_relaxation_energy_from_ions_beyond_the_cell_eV": 0.09, "states": [{"charge": 2, "net_spin_μB": 1, "structure_in_HSE06": "One O lies 0.48 Å from a 4-fold site of C, with 3 Si at 1.82 to 1.85 Å. One N lies on a 4-fold site of C, with 4 Si at 1.86 to 1.91 Å. Those two atoms are 3.59 Å apart.", "relaxation_energy_eV": {"HSE06": 1.1, "DD-r²SCAN": 1.17, "HISS": 1.21, "r²SCAN": 1.11}, "phonon_energy_meV": {"HSE06": 38, "DD-r²SCAN": 39, "HISS": 41, "r²SCAN": 37}, "Huang_Rhys_factor": {"HSE06": 27.0, "DD-r²SCAN": 28.0, "HISS": 28.0, "r²SCAN": 28.0}}, {"charge": 1, "net_spin_μB": 0, "structure_in_HSE06": "One O lies 0.71 Å from a 4-fold site of C, with 3 Si at 1.75 to 1.90 Å. One N lies on a 4-fold site of C, with 4 Si at 1.83 to 1.91 Å. Those two atoms are 3.86 Å apart.", "relaxation_energy_eV": {"HSE06": 0.61, "DD-r²SCAN": 0.65, "HISS": 0.68, "r²SCAN": 0.57}, "phonon_energy_meV": {"HSE06": 36, "DD-r²SCAN": 36, "HISS": 37, "r²SCAN": 35}, "Huang_Rhys_factor": {"HSE06": 15.0, "DD-r²SCAN": 16.0, "HISS": 17.0, "r²SCAN": 14.0}}], "electron_capture": {"reaction": "N_C–O_C(+2) + e⁻ → N_C–O_C(+1)", "centre": "attractive", "energy_released_eV": {"HSE06": 1.36, "DD-r²SCAN": 1.5, "HISS": 1.48, "r²SCAN": 1.15}, "barrier_on_the_curves_eV": {"HSE06": "not found, as the level stops moving", "DD-r²SCAN": "not found, as the level stops moving", "HISS": "not found, as the level stops moving", "r²SCAN": "not found, as the level stops moving"}, "Marcus's_barrier_eV": {"HSE06": 0.07, "DD-r²SCAN": 0.1, "HISS": 0.07, "r²SCAN": 0.03}, "emitted_light_eV": {"HSE06": 0.75, "DD-r²SCAN": 0.85, "HISS": 0.8, "r²SCAN": 0.58}, "its_width_at_0_K_eV": {"HSE06": 0.3, "DD-r²SCAN": 0.31, "HISS": 0.32, "r²SCAN": 0.29}, "absorbed_light_that_frees_the_carrier_eV": {"HSE06": 2.46, "DD-r²SCAN": 2.67, "HISS": 2.69, "r²SCAN": 2.26}, "no_cross_section": "The curves give none."}, "hole_capture": {"reaction": "N_C–O_C(+1) + h⁺ → N_C–O_C(+2)", "centre": "repulsive", "energy_released_eV": {"HSE06": 1.78, "DD-r²SCAN": 2.0, "HISS": 2.2, "r²SCAN": 1.45}, "barrier_rests_on_an_extended_curve_in": "r²SCAN", "barrier_on_the_curves_eV": {"r²SCAN": 0.02}, "Marcus's_barrier_eV": {"HSE06": 0.25, "DD-r²SCAN": 0.33, "HISS": 0.41, "r²SCAN": 0.11}, "emitted_light_eV": {"HSE06": 0.68, "DD-r²SCAN": 0.84, "HISS": 0.99, "r²SCAN": 0.35}, "its_width_at_0_K_eV": {"DD-r²SCAN": 0.57, "HISS": 0.59}, "absorbed_light_that_frees_the_carrier_eV": {"HSE06": 2.39, "DD-r²SCAN": 2.65, "HISS": 2.88, "r²SCAN": 2.02}, "direct_multiphonon_cross_section_at_300_K_cm²": {"HSE06": 4.2e-19, "DD-r²SCAN": 1.5e-19, "HISS": 5e-20, "r²SCAN": 2.7e-18}, "its_range_among_the_hybrids_in_decades": 0.9, "in_HSE06": {"coupling_eV_per_u½Å": 0.011, "coupling_taken_at": "N_C–O_C(+2)", "Sommerfeld_factor_at_300_K": 0.0028, "coefficient_at_300_K_cm³_per_s": 3.8e-12, "cross_section_cm²": {"150 K": 3.7e-20, "450 K": 1.5e-18}, "its_activation_energy_near_300_K_eV": 0.09}}, "agreement_between_methods": {"the_level_lies": {"in the gap's upper half": "HSE06, DD-r²SCAN, HISS and r²SCAN"}, "the_electron's_capture_is": {"inverted": "HSE06, DD-r²SCAN, HISS and r²SCAN"}, "the_hole's_capture_is": {"inverted": "HSE06, DD-r²SCAN, HISS and r²SCAN"}, "range_of_λ_among_the_hybrids_as_percent_of_its_mean": 10}, "atoms_in_HSE06": {"orbital_that_takes_the_carrier": "By Löwdin's projections at x = 0.5 and one k-point, which can make like atoms differ, it has 50% on Si4 (mostly p), 8% on O1 (mostly p) and 7% on Si3 (mostly p), and 6% on the half of the atoms that is furthest from the defect.", "bonds_and_near_distances_that_change_most_Å_from_+2_to_+1": ["Si4–C2 1.854 → 1.963", "C1–Si3 1.844 → 1.951", "Si1–O1 1.824 → 1.747", "Si2–O1 1.835 → 1.764", "Si3–O1 1.847 → 1.901", "Si4–N1 1.860 → 1.908"], "columns": "atom | place at x = 0, in Å from the defect's middle | move to x = 1, in Å | moments at x = 0 and 1, in μB | Bader charges likewise", "nearest_atoms": ["O1 | 1.79 0.10 -0.09 | 0.21 -0.04 -0.15 | 0.10 0.00 | -1.73 -1.76", "N1 | -1.79 -0.10 0.09 | -0.06 0.03 -0.01 | 0.05 0.00 | -2.40 -2.40", "Si1 | 1.46 -0.06 -1.88 | 0.03 -0.02 -0.03 | 0.02 0.00 | 2.92 2.94", "Si2 | 3.04 -0.98 0.69 | 0.04 -0.01 -0.03 | 0.02 0.00 | 2.92 2.94", "Si3 | 1.45 1.74 0.70 | -0.14 -0.18 0.01 | 0.03 0.00 | 2.91 2.69", "Si4 | -0.35 -1.06 0.78 | 0.11 0.23 0.02 | 0.42 0.00 | 2.28 1.79", "Si5 | -3.30 -1.00 0.72 | 0.00 0.01 -0.01 | 0.02 0.00 | 2.91 2.92", "Si6 | -1.71 1.69 0.71 | -0.01 0.01 -0.01 | 0.02 0.00 | 2.90 2.90", "Si7 | -1.70 -0.09 -1.82 | 0.00 0.01 0.01 | 0.01 0.00 | 2.89 2.89", "C1 | 2.96 2.59 0.07 | -0.07 -0.06 0.02 | 0.00 0.00 | -2.85 -2.80", "C2 | -0.19 -2.77 0.09 | 0.02 0.11 0.02 | 0.04 0.00 | -2.85 -2.79", "C3 | -0.20 -1.00 2.62 | -0.02 -0.01 0.04 | 0.05 0.00 | -2.87 -2.89"]}, "curves_in_HSE06": {"columns": "x | Q in u½Å | the cell's energy in eV above its own minimum, of N_C–O_C(+2) | of N_C–O_C(+1). Brackets mark a point that the curve leaves out, as one charge's electrons are changing their state there or before it, and a dash one that wasn't obtained.", "points": ["-1.61 | -3.79 | 2.621 | (3.406)", "-1.21 | -2.85 | 1.423 | 2.206", "-0.80 | -1.88 | 0.603 | 1.375", "-0.38 | -0.89 | 0.135 | 0.845", "0.00 | 0.00 | 0.000 | 0.518", "0.25 | 0.59 | 0.061 | 0.333", "0.50 | 1.18 | 0.248 | 0.169", "0.75 | 1.76 | 0.564 | 0.048", "1.00 | 2.35 | 1.013 | 0.000", "1.44 | 3.39 | 2.104 | 0.197", "1.75 | 4.11 | (2.970) | 0.634", "2.07 | 4.87 | – | 1.434", "2.38 | 5.60 | – | 2.644"]}, "host_crystal": {"primitive_cell_Å": ["3.0779 0.0000 0.0000", "-1.5390 2.6655 0.0000", "0.0000 0.0000 10.0772"], "supercell_matrix": [[0, 4, 0], [2, -1, -1], [-5, -2, 0]], "nearest_image_Å": 12.3, "means_over_directions_in_r²SCAN": {"optical_permittivity": 6.64, "static_permittivity": 10.0, "mean_longitudinal_optical_phonon_meV": 121}, "masses_of_one_band_and_valley_in_HSE06": {"electron": {"density_of_states": 0.35, "harmonic_mean": 0.34}, "hole": {"density_of_states": 1.6, "harmonic_mean": 0.68}}}, "notes_on_the_results": {"notes_with_values_in_HSE06_unless_they_name_another_method": ["This N_C–O_C(+1) lies 0.05 eV above the lowest that was found at that charge, which lies on the quasi-cubic site of C and the quasi-cubic site of C. The level between the two charges' lowest states, which needs a change of site, is at 1.73 eV from the valence band's edge.", "In the search for starts this pair at +2 lay above its separated parts at every Fermi level, so there it isn't bound, and would last only while they can't move.", "When the lowest N_C–O_C(+1) was given a hole, it relaxed to a state 0.12 eV above the lowest N_C–O_C(+2), which lies on the hexagonal site of C and the hexagonal site of C.", "In HSE06, DD-r²SCAN, HISS and r²SCAN the level stops moving along the line before it reaches the conduction band. An excited state, which an extended curve may follow, or other motions could still take it there, so this doesn't show that electrons are captured slowly."]}, "run_times": ["HSE06 relaxation and search for lower electronic states in our DFT code, 4 runs (160 atoms): 27 to 35 s each on one H100.", "HSE06 in our DFT code: both charges' relaxations, the points of both curves, and the searches for lower electronic states (160 atoms): 200 s on one H100.", "HSE06 relaxation of the perfect supercell, and band edges in the primitive cell, in our DFT code (160 atoms): 17 s on one H200.", "HSE06 electron–phonon couplings with the band edges in our DFT code (160 atoms): 152 s on one H100.", "DD-r²SCAN in our DFT code: both charges' relaxations, the points of both curves, and the searches for lower electronic states (160 atoms): 267 s on one H100.", "DD-r²SCAN relaxation of the perfect supercell, and band edges in the primitive cell, in our DFT code (160 atoms): 22 s on one H200.", "HISS in our DFT code: both charges' relaxations, the points of both curves, and the searches for lower electronic states (160 atoms): 255 s on one H100.", "HISS relaxation of the perfect supercell, and band edges in the primitive cell, in our DFT code (160 atoms): 24 s on one H200.", "r²SCAN in our DFT code: both charges' relaxations, the points of both curves, and the searches for lower electronic states (160 atoms): 1,319 s on 32 vCPUs (AMD EPYC 9755).", "r²SCAN relaxation of the perfect supercell, and band edges in the primitive cell, in our DFT code (160 atoms): 27 s on 32 vCPUs (AMD EPYC)."]}